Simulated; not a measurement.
{"formula": "CeAg3Cl7", "space_group": "Cm", "property": "Bader charges", "method": {"name": "r²SCAN+rVV10, with Bader's analysis of the density", "program": "our DFT code", "known_error": "In our tests on over 100 crystals, our DFT code's and VASP's mean charges of an element differed by 0.01 e in the median, and by about 0.3 e at most, in perchlorates, where our DFT code's match a calculation with all the electrons."}, "notes": ["A Bader charge is not an oxidation state: in a salt it's usually smaller, and in an alloy it also counts how the atoms share the space.", "Our own script averages the atoms' charges, and gives any maximum of the density on a bond between two like atoms of a non-metal or metalloid to those atoms.", "The remaining notes are on the crystal's structure and ground state.", "r²SCAN+rVV10 puts Cu's and Ag's filled d levels too high, so such a compound's gap is typically 1 to 2 eV too narrow, and can close."], "caution": "The crystal's structure or ground state is in some doubt; see the notes after the results.", "values": {"mean_charges_e": {"Ag": 0.65, "Ce": 2.21, "Cl": -0.59}, "mean_basin_volumes_Å3": {"Ag": 19.9, "Ce": 18.0, "Cl": 28.1}}, "structure": {"cell": {"a": 12.904, "b": 7.738, "c": 9.322, "beta": 141.87}, "sites": [["Ag", "2a", 0, 0, 0], ["Ag", "4b", 0.0686, 0.3095, 0.7034], ["Ce", "2a", 0.6164, 0, 0.2247], ["Cl", "2a", 0.4448, 0, 0.7817], ["Cl", "2a", 0.6349, 0, 0.5359], ["Cl", "2a", 0.9712, 0, 0.688], ["Cl", "4b", 0.2592, 0.2303, 0.2512], ["Cl", "4b", 0.3879, 0.2447, 1.0427]], "relaxed_in": "r²SCAN+rVV10", "starting_structure": "a calculated one from the Alexandria database"}, "ground_state": {"method": "r²SCAN+rVV10", "program": "our DFT code", "energy_above_hull_meV_per_atom": 61, "magnetic_order": "none"}, "notes_on_the_results": {"notes": ["The basins leave out 5% of the cell, where the density is under 0.001 electrons per bohr³.", "The remaining notes are on the crystal's structure and ground state.", "The crystal's relaxation moved far from the starting structure."]}, "run_times": {"this_property": ["Our DFT code, r²SCAN+rVV10 single point with Bader charges (11 atoms, 144 k-points): 21 s on 16 vCPUs (AMD EPYC)."]}}